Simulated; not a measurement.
{"film": "amorphous In–Ta oxide (In:Ta = 5:1)", "defect": "one added H", "method": "Plane-wave PAW DFT in our DFT code, at the one k-point (¼, ¼, ¼) and at the film's own fixed lattice. r²SCAN found the structures, with the middle of a smooth cutoff at 330 eV in the searches and then at 540 eV. HSE06, DD-PBE0 and HISS are single points at those structures, at 510 eV. DD-PBE0 has 1/ε∞ = 0.243 of exact exchange, by the film's calculated ε∞, and HISS is a double range-separated hybrid. An even number of electrons was relaxed without spin, and then tested for a lower magnetic state in r²SCAN, but in the hybrids' single points only at saddles with a narrow gap, and where Ta has about a fifth or more of r²SCAN's highest filled level. \"HSE06, relaxed\" is no single point, but has each structure converged again in HSE06. At each charge DFT relaxed starting structures about the site, and for a full shell that stayed there a learned potential proposed more. The lowest form at the site was taken, which needn't be the lowest in the cell. Where hops were searched, it then settled, step by step, into any lower minimum that it reaches with its electrons kept, either over less than 0.2 eV or, if that minimum is no hop away, by a way no higher than its lowest hop. Values are for the settled form unless they say otherwise. No search was made for single electrons on one or two Ta ions, which r²SCAN may not hold. H was searched throughout one sphere, of radius 3.5 Å about an O, so its forms lie at different places. At +1 it's a hydroxyl. At −1 it was searched as H⁻ on metal, and separately as a hydroxyl beside two electrons that metals trap within 4.2 Å of the H, and a level takes the lower of those in each method unless it says otherwise. That second search mostly began by drawing two metals together as the O between them made way, or by making room for a lone pair on any Sn, Sb or Ge. It had no learned potential, hops or settling, so how fast its form arises is unknown, and charge 0 wasn't started from it. A formation energy has the Fermi level at the conduction edge, counts O from ½O₂ and H from ½H₂ at rest, and has Kumagai and Oba's correction for a charge's images. A level (q/q′) is the Fermi level at which those charges tie. Levels are counted from the same method's conduction edge in the perfect cell, with its atoms at rest, so a negative one is in the gap and a positive one in the band. A hop moves an O or H by over 1.5 Å to another site, or changes what an H is bonded to. It keeps any trapped electrons at every minimum and saddle on its way, and in r²SCAN has a barrier back of at least 0.15 eV. Its barrier is r²SCAN's highest saddle over the start, with no zero-point energy or correction for images. Where it has several, those within 0.1 eV of that one were tested too, and some lower ones, as where its prefactor is large. Its rate adds the waiting time over any of them that lengthens the wait by a quarter or more in some method. An untested one may still be the slowest. A rate is along that one way, and counts no time in any minimum but the start. A hop's end may fall further. A single hop may be undone, so these aren't the activation energies of diffusion. Rates are from harmonic transition-state theory with quantum modes and no thermal expansion, times Skodje and Truhlar's tunnelling factor for a parabolic barrier. A prefactor is one saddle's rate divided by exp(−barrier/kT), so it includes the zero-point energy, which the barrier leaves out. Every method's rate has r²SCAN's prefactor, in which any other mode within 15 cm⁻¹ of zero counts as 15. A site that has no such form, as one that traps nothing, has no value. A hop is a site's lowest of its sort in r²SCAN, even where the defect would sooner ionise. A site has no value where none of that sort was converged, and may have none where its search suggests a lower one, so those that have one needn't be typical. Nor has it one in a method in which the hop is shallow, with a filled level at its start or a counted saddle over the conduction edge or within 0.3 eV of it. Two sites of a cell that give the same values, as where they lead to one form, count once. Each quantity is over the sites that have it in all the methods shown, and a method that lacks over a fifth of its sites isn't shown. Sites are grouped by the metals about the vacant site, the hydroxyl's O or the hydride, and for a level about the O that was taken out.", "film's_making": "The film is modelled by 6 cubic and periodic cells of 160 atoms, with no surface and no hydrogen of their own. They're fully oxidised (In at +3, Ta at +5), so no cation dopes them, and they have no carriers. A learned potential cooled each from a melt, at 30 K/ps from 1,900 to 700 K, at no pressure. Its cations began mixed at random, and cells so small can't show whether they would separate. r²SCAN relaxed the cells to zero pressure, though a cube keeps a shear stress, mostly of 1 to 2 GPa, and aged them: it put a vacancy (neutral, and +2) or a proton at each O, or a hydride beside each metal atom, relaxed, undid that and relaxed again, and kept forms that were over 0.04 eV lower with no O–O or metal–metal bond. A wider search can still find lower ones. A sputtered or ALD film isn't made so, and its structure may differ.", "known_errors": {"levels": "A random sample of defects was repeated, across some tens of amorphous oxides of In or Sn with various other cations. At the same structures, 34 r²SCAN levels differed in VASP by 0.03 eV, and 70 formation energies by 0.05 (root mean squares; 2 and 4% of the gap). From each method's conduction edge, 136 levels lay on average 0.53 eV higher in r²SCAN than in the RPA with G₀W₀'s edge, and 0.38 higher in HSE06 (20 and 14% of G₀W₀'s gap). DD-PBE0's and HISS's differed from the RPA's by 2 and 4% of it (root mean squares), though their gaps are 19 and 23% wider. None of those was a one-electron level, or that of a hydroxyl's own search. At 16 sites in ten oxides with other cations than In, Ga and Zn, about 50% more starts were added to r²SCAN's search for a hydroxyl at −1. Fourteen kept their energy within 0.05 eV. One came out 0.09 eV higher, and one 0.74 lower, which lowers its level by about a third of r²SCAN's gap. The following tests are of the same methods in amorphous In–Ga–Zn oxides. At 34 sites r²SCAN's search was repeated with twice the effort and another seed. Of their 60 forms, 49 kept their energy within 0.05 eV. Seven came out lower, by up to 0.4 eV (about 30% of r²SCAN's gap), and four higher, by up to 0.75. Forms in five compositions were relaxed again in cells eight times as large, in r²SCAN at the lower cutoff and with no new search. Some bare vacancies then gave their electrons to the band, and fell by 0.4 to 1.5 eV (30% of r²SCAN's gap or more), so the small cell can hold forms that a film wouldn't. They were all three neutral ones whose filled level lay within 0.3 eV of the conduction edge, three of 13 from there to 0.7, and seven of nine at +1 within 0.6, but none of 13 deeper forms. With electrons kept at the defect, 39 levels moved by 0.05 eV (root mean square; 4% of that gap), and 81 formation energies by 0.06, but 20 others, in which more than five atoms move over 0.5 Å, by 0.18 (15%). Those tests were made before the hydroxyl was searched at −1. With about twice the starts its energy stayed within 0.05 eV at 17 of 24 sites, fell at six, by up to 0.3 eV (about 25% of r²SCAN's gap), and rose at one, by 0.4. A site then also starts from the whole cell's other minima, which lowered about one in eight, by a median of 0.3 eV and up to 1.2. Others may be missed by as much. In cells eight times as large, 20 forms with two electrons trapped beside one H were relaxed again too. Five of the nine whose filled level lay over r²SCAN's conduction edge or within 0.3 eV of it gave them to the band, but none of 11 deeper ones. With their electrons kept, their levels moved by 0.05 eV (root mean square; 3% of r²SCAN's gap). With the hydroxyl, 13 r²SCAN levels differed in VASP by 0.02 eV (2% of the gap), and 11 lay on average 0.57 eV over the RPA's, HSE06's 0.36 over, DD-PBE0's 0.04 under and HISS's 0.06 over (19, 12, 1 and 2% of G₀W₀'s gap). The correction for images puts its whole charge at the H, which by a model of two point charges lowers its level by about 0.02 eV.", "hops": "A random sample of defects was repeated, across some tens of amorphous oxides of In or Sn with various other cations. At the same structures, 55 r²SCAN barriers differed in VASP by 0.04 eV (root mean square; 5% of their mean). Against the RPA at the same structures, 227 barriers differed by 14% of their mean in r²SCAN, 8% in HSE06, 7% in DD-PBE0 and 18% in HISS (root mean squares). On average r²SCAN's were 7% lower, and HISS's 7% higher. The following tests are of the same methods in amorphous In–Ga–Zn oxides, and not in this film. At 34 sites r²SCAN's search was repeated with twice the effort and another seed. Of their 50 lowest barriers, 37 stayed within 0.05 eV. The rest moved by a median of 24%, and three several-fold, mostly as the defect began in another form. At the full cutoff and with opposite finite differences, 12 hops' r²SCAN prefactors moved by 0.08 of a decade (root mean square; 20%), but the harmonic approximation itself wasn't tested. Converged again in cells eight times as large, in r²SCAN at the lower cutoff, 61 barriers moved by 0.10 eV (root mean square; 12% of their mean), and most where the defect rearranges the film widely. Nine more had saddles whose filled level lay over r²SCAN's conduction edge or within 0.3 eV of it, and at least four of those ionised. Even with their electrons kept at the defect, the nine fell by 25% on average (17% in HSE06 at those structures), and two by over 75%. "}, "lab_check": {"levels": "Nothing that this method gives for defects in this film has been checked against measurements. Against six measured amorphous oxides with Sn or Mg, HSE06's gaps were on average 31% too narrow, and HISS's and DD-PBE0's 12 and 15% off (root mean squares). What follows is of the same method in oxides of In, Ga and Zn alone. We found no measured thermodynamic level or formation energy of this defect in an amorphous film, so those and their trends with composition are unchecked. r²SCAN and HSE06 make H a shallow donor in crystalline ZnO, In₂O₃ and β-Ga₂O₃, as H or muonium is observed to be, while DD-PBE0 and HISS put its (+1/−1) level 0.3 eV under β-Ga₂O₃'s conduction edge. In dense amorphous InGaZnO₄ each method makes the lowest H⁺ stabler than the lowest H⁻ up to the conduction edge, in all eight cells, and in HSE06 no neutral atom was stable at any of 58 sites, as measured carriers and muons imply. A hydroxyl beside two trapped electrons, which was searched after that check, is stabler than the cell's lowest H⁺ at the edge in one of them in DD-PBE0 and HISS, and in none in r²SCAN or HSE06. With no bar set, H⁻'s filled level there (at the 50 or so sites where it stood out from the valence band) was on average 27% shallower in HSE06 than a measured state that grows with H but may be OH's, and 3 to 6% deeper in HISS and DD-PBE0. Five of hydrogen's harmonic wavenumbers in crystalline ZnO and In₂O₃ were 5.3% from measured ones in r²SCAN (root mean square, with the stretches' anharmonicity taken out), which just misses our bar of 5%. HSE06's gap of amorphous InGaZnO₄ is 21% under measured ones, and DD-PBE0's and HISS's are 8 to 9% over.", "hops": "Nothing that this method gives for defects in this film has been checked against measurements. Against six measured amorphous oxides with Sn or Mg, HSE06's gaps were on average 31% too narrow, and HISS's and DD-PBE0's 12 and 15% off (root mean squares). What follows is of the same method in oxides of In, Ga and Zn alone. We found no measurement of single hops in a film, or of H⁻'s, so only H⁺'s long-range diffusion was tested. For H⁺ in crystalline In₂O₃, HSE06's diffusivity at 450 °C was 6 times the measured one, within our bar of 30 times, but its activation energy was 44% (0.21 eV) too high, which misses our bar of 25%. In amorphous InGaZnO₄, HSE06's diffusivity (a geometric mean of eight cells) was off from four measured ones by a factor of 12 (from the logarithms' root mean square), within the bar of 30, being about 12 times too low at 100 °C and 19 times too high at 400. Its activation energy was 54% (0.44 eV) over the slope through those four, which misses the bar of 25%, and the other methods' were 46 to 68% over. The search was widened after the first comparison, in which HSE06 had a factor of 14 and 61%. The four are from one study, by way of a later paper's figure, of films rich in H whose ratio we took to be 1:1:1, and don't lie on one line: deuterium's slope up to 200 °C is 0.89 eV, and H's from 300 °C is 1.29. In crystalline ZnO, where we set no bar as measured slopes disagree, HSE06's diffusivity at 300 °C was about 85 times two measured ones, which traps may lower. Models of films' anneals and transistors' drift that were built on like calculations have missed their tests against measurements."}, "density_g/cm³": 7.25, "sites": "12 in 6 cells, each chosen at random, apart from its cell's others", "of_which_are_in_a_lower_form_of_their_cell,_to_which_the_defect_led,_and_needn't_be_typical": 1, "mean_gap_eV": {"r²SCAN": 1.63, "HSE06": 2.62, "DD-PBE0": 3.26, "HSE06, relaxed": 2.68}, "sites_that_trap_no_further_electrons_in_r²SCAN,_which_alone_searched_them": 0, "other_sites_by_their_stable_charge_at_the_conduction_edge,_before_any_hop": {"r²SCAN": {"+1": 12}, "HSE06": {"+1": 12}, "DD-PBE0": {"+1": 11, "−1": 1}, "HSE06, relaxed": {"+1": 8}}, "sites_whose_lowest_way_out_found_in_r²SCAN_is_to_ionise,_by_charge": {"−1": 8}, "the level (+1/−1) from the conduction edge, in eV": {"sites": 12, "mean": {"r²SCAN": 0.68, "HSE06": 0.52, "DD-PBE0": 0.23}, "standard_deviation": {"r²SCAN": 0.26, "HSE06": 0.26, "DD-PBE0": 0.26}, "least": {"r²SCAN": 0.4, "HSE06": 0.23, "DD-PBE0": -0.06}, "most": {"r²SCAN": 1.3, "DD-PBE0": 0.81}, "note": "At 3 of those 12 sites it rests on a form that is shallow in r²SCAN, with a filled level over the conduction edge or within 0.3 eV of it, and half or more of such forms ionised in a larger cell of an In–Ga–Zn oxide."}, "the level (+1/−1) from the conduction edge once each charge has made the most downhill of its lowest few hops, if any, in eV": {"sites": 12, "mean": {"r²SCAN": 0.72, "HSE06": 0.56, "DD-PBE0": 0.27}, "standard_deviation": {"r²SCAN": 0.25, "HSE06": 0.24, "DD-PBE0": 0.24}, "least": {"r²SCAN": 0.4, "HSE06": 0.23, "DD-PBE0": -0.06}, "most": {"r²SCAN": 1.3, "DD-PBE0": 0.81}, "note": "At 3 of those 12 sites it rests on a form that is shallow in r²SCAN, with a filled level over the conduction edge or within 0.3 eV of it, and half or more of such forms ionised in a larger cell of an In–Ga–Zn oxide."}, "the formation energy at charge +1, in eV": {"sites": 12, "mean": {"r²SCAN": -0.75, "HSE06": -0.62, "DD-PBE0": -0.33}, "standard_deviation": {"r²SCAN": 0.21, "HSE06": 0.22, "DD-PBE0": 0.22}, "least": {"r²SCAN": -1.03, "HSE06": -0.89, "DD-PBE0": -0.59}, "most": {"r²SCAN": -0.31, "HSE06": -0.18, "DD-PBE0": 0.11}, "HSE06's_mean_by_the_metals": {"In3": "-0.62 at 6 sites", "InTa": "-0.68 at 3 sites"}}, "the formation energy at charge −1, in eV": {"sites": 10, "mean": {"r²SCAN": 0.66, "HSE06": 0.47, "DD-PBE0": 0.17, "HSE06, relaxed": 0.42}, "standard_deviation": {"r²SCAN": 0.54, "HSE06": 0.53, "DD-PBE0": 0.53, "HSE06, relaxed": 0.53}, "least": {"r²SCAN": -0.23, "HSE06": -0.42, "DD-PBE0": -0.71, "HSE06, relaxed": -0.43}, "most": {"r²SCAN": 1.63, "HSE06": 1.32, "DD-PBE0": 1.04, "HSE06, relaxed": 1.29}, "note": "At 2 of those 10 sites it rests on a form that is shallow in r²SCAN, with a filled level over the conduction edge or within 0.3 eV of it, and half or more of such forms ionised in a larger cell of an In–Ga–Zn oxide."}, "the highest filled Kohn–Sham level with over 8% on H, where that is near or over the valence edge, at charge −1, from the conduction edge, in eV": {"sites": 11, "mean": {"r²SCAN": -1.45, "HSE06": -2.28, "DD-PBE0": -2.92, "HSE06, relaxed": -2.33}, "standard_deviation": {"r²SCAN": 0.19, "HSE06": 0.21, "DD-PBE0": 0.21, "HSE06, relaxed": 0.21}, "least": {"r²SCAN": -1.68, "HSE06": -2.54, "DD-PBE0": -3.18, "HSE06, relaxed": -2.56}, "most": {"r²SCAN": -1.05, "HSE06": -1.84, "DD-PBE0": -2.47, "HSE06, relaxed": -1.86}, "HSE06's_mean_by_the_metals": {"In2": "-2.27 at 4 sites", "InTa": "-2.25 at 3 sites"}, "note": "It leaves out any site whose level is buried in the valence band in one of these methods, and so may be too shallow."}, "the trapped electrons' Kohn–Sham level, where it's the highest filled one, at charge −1, from the conduction edge, in eV": {"sites": 10, "mean": {"r²SCAN": -0.51, "HSE06": -1.02, "DD-PBE0": -1.64, "HSE06, relaxed": -1.15}, "standard_deviation": {"r²SCAN": 0.31, "HSE06": 0.37, "DD-PBE0": 0.38, "HSE06, relaxed": 0.33}, "least": {"r²SCAN": -1.2, "HSE06": -1.81, "DD-PBE0": -2.44, "HSE06, relaxed": -1.81}, "most": {"r²SCAN": -0.12, "HSE06": -0.54, "DD-PBE0": -1.15, "HSE06, relaxed": -0.77}, "note": "It leaves out any site whose level is buried in the valence band in one of these methods, and so may be too shallow. At 2 of those 10 sites it rests on a form that is shallow in r²SCAN, with a filled level over the conduction edge or within 0.3 eV of it, and half or more of such forms ionised in a larger cell of an In–Ga–Zn oxide."}, "the level (+1/−1) from the conduction edge with H⁻ alone at −1, in eV": {"sites": 12, "mean": {"r²SCAN": 0.99, "HSE06": 0.84, "DD-PBE0": 0.55}, "standard_deviation": {"r²SCAN": 0.19, "HSE06": 0.2, "DD-PBE0": 0.2}, "least": {"r²SCAN": 0.65, "HSE06": 0.51, "DD-PBE0": 0.22}, "most": {"r²SCAN": 1.43, "HSE06": 1.34, "DD-PBE0": 1.04}}, "the formation energy at charge −1 with H⁻ alone, in eV": {"sites": 11, "mean": {"r²SCAN": 1.22, "HSE06": 1.05, "DD-PBE0": 0.75, "HSE06, relaxed": 1.01}, "standard_deviation": {"r²SCAN": 0.32, "HSE06": 0.32, "DD-PBE0": 0.33, "HSE06, relaxed": 0.32}, "least": {"r²SCAN": 0.74, "HSE06": 0.7, "DD-PBE0": 0.4, "HSE06, relaxed": 0.66}, "most": {"r²SCAN": 1.89, "HSE06": 1.8, "DD-PBE0": 1.5, "HSE06, relaxed": 1.78}, "HSE06's_mean_by_the_metals": {"In2": "0.93 at 4 sites", "InTa": "1.12 at 3 sites"}}, "the energy at charge −1 of the hydroxyl beside trapped electrons, over H⁻'s, in eV": {"sites": 12, "mean": {"r²SCAN": -0.61, "HSE06": -0.64, "DD-PBE0": -0.63}, "standard_deviation": {"r²SCAN": 0.48, "HSE06": 0.47, "DD-PBE0": 0.46}, "least": {"r²SCAN": -1.47, "HSE06": -1.39, "DD-PBE0": -1.4}, "most": {"r²SCAN": 0.01, "HSE06": -0.02, "DD-PBE0": -0.02}, "note": "At 3 of those 12 sites it rests on a form that is shallow in r²SCAN, with a filled level over the conduction edge or within 0.3 eV of it, and half or more of such forms ionised in a larger cell of an In–Ga–Zn oxide."}, "the barrier of the lowest hop found at charge +1 (the proton moves to another O), in eV": {"sites": 12, "mean": {"r²SCAN": 0.59, "HSE06": 0.59, "DD-PBE0": 0.6}, "standard_deviation": {"r²SCAN": 0.25, "HSE06": 0.26, "DD-PBE0": 0.25}, "least": {"r²SCAN": 0.24, "HSE06": 0.28, "DD-PBE0": 0.28}, "most": {"r²SCAN": 0.99, "HSE06": 1.01, "DD-PBE0": 1.01}, "HSE06's_mean_by_the_metals": {"In3": "0.60 at 6 sites", "InTa": "0.59 at 3 sites"}}, "log10 of the rate per second of the lowest hop found at charge +1 (the proton moves to another O), at 100 °C": {"sites": 12, "mean": {"r²SCAN": 5.6, "HSE06": 5.5, "DD-PBE0": 5.5}, "standard_deviation": {"r²SCAN": 3.8, "HSE06": 3.8, "DD-PBE0": 3.8}}, "log10 of the rate per second of the lowest hop found at charge +1 (the proton moves to another O), at 250 °C": {"sites": 12, "mean": {"r²SCAN": 7.6, "HSE06": 7.6, "DD-PBE0": 7.6}, "standard_deviation": {"r²SCAN": 2.6, "HSE06": 2.7, "DD-PBE0": 2.7}}, "log10 of the rate per second of the lowest hop found at charge +1 (the proton moves to another O), at 400 °C": {"sites": 12, "mean": {"r²SCAN": 8.8, "HSE06": 8.7, "DD-PBE0": 8.7}, "standard_deviation": {"r²SCAN": 2.0, "HSE06": 2.1, "DD-PBE0": 2.0}, "note": "At 1 of the 12 sites the hop is too fast for the theory in some method, and the mean takes its formula's rate all the same, up to kT/h."}, "the barrier of the lowest hop found at charge −1 (H moves among the metals), in eV": {"sites": 10, "mean": {"r²SCAN": 0.96, "HSE06": 1.01, "DD-PBE0": 1.0, "HSE06, relaxed": 1.0}, "standard_deviation": {"r²SCAN": 0.32, "HSE06": 0.28, "DD-PBE0": 0.29, "HSE06, relaxed": 0.28}, "least": {"r²SCAN": 0.32, "HSE06": 0.42, "DD-PBE0": 0.41, "HSE06, relaxed": 0.43}, "most": {"r²SCAN": 1.42, "HSE06": 1.36, "DD-PBE0": 1.37, "HSE06, relaxed": 1.35}, "HSE06's_mean_by_the_metals": {"In2": "0.90 at 4 sites", "InTa": "0.99 at 3 sites"}, "note": "In r²SCAN the defect would probably ionise first at 6 of them."}, "log10 of the rate per second of the lowest hop found at charge −1 (H moves among the metals), at 100 °C": {"sites": 10, "mean": {"r²SCAN": 0.7, "HSE06": 0.1, "DD-PBE0": 0.1, "HSE06, relaxed": 0.1}, "standard_deviation": {"r²SCAN": 3.9, "HSE06": 3.6, "DD-PBE0": 3.6, "HSE06, relaxed": 3.5}}, "log10 of the rate per second of the lowest hop found at charge −1 (H moves among the metals), at 250 °C": {"sites": 10, "mean": {"r²SCAN": 4.3, "HSE06": 3.9, "DD-PBE0": 3.9, "HSE06, relaxed": 3.9}, "standard_deviation": {"r²SCAN": 2.7, "HSE06": 2.5, "DD-PBE0": 2.5, "HSE06, relaxed": 2.5}}, "log10 of the rate per second of the lowest hop found at charge −1 (H moves among the metals), at 400 °C": {"sites": 10, "mean": {"r²SCAN": 6.3, "HSE06": 6.0, "DD-PBE0": 6.0, "HSE06, relaxed": 6.0}, "standard_deviation": {"r²SCAN": 2.1, "HSE06": 1.9, "DD-PBE0": 1.9, "HSE06, relaxed": 1.9}}}